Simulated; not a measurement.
{"material": "amorphous Al₀.₉Si₀.₁N₁.₀₃ on InAlAs₂", "family": "amorphous insulators on silicon, germanium and other cubic channels", "design": {"channel": "InAlAs2", "host": "Al", "guest": "Si", "share": 0.1, "nitrogen": 1}, "what": "one cell of amorphous Al₀.₉Si₀.₁N₁.₀₃", "formula": "Al59N67Si6", "method": "Quenched from the melt with the learned potential PET-MAD, which also gave the vibrations, and relaxed with its cell in r²SCAN (our DFT code). The gap with vibrations is from one snapshot, so its difference from the gap at rest is noisy. A gap is at Γ. It passes over one filled level for every 20 anions, and up to as many empty ones that are spread over fewer than ten atoms. Our DFT code is version 0.2.0, and VASP is version 6.6.1, in our patched build r10. PET-MAD gives forces in two ways, as the gradient of its energy and by a quicker direct prediction, which needn't agree with it. This cell was quenched with the gradient, and the glasses in the method's own check against measurements with the direct forces. The optical permittivity is from r²SCAN in VASP.", "check_against_measurements": {"summary": "This method failed its check, against internal photoemission from one group on 12 channels and photoemission from seven groups on silicon. Between channels, a change in the insulator's conduction edge over the channel's valence edge was 0.68 eV off (root mean square), where 0.5 was allowed and predicting no change gives 0.70. A change of insulator was 0.69 eV off for electrons, against 0.64, and 0.87 for holes, against 0.92. Without silica, both were about twice as far off as predicting no change. Against internal photoemission, the conduction edges of insulators other than silica lay 0.5 eV too low on silicon, on average, and 0.5 eV too high on germanium. Barriers for holes were 0.7 eV too high on average, and Al₂O₃'s and HfO₂'s on silicon 0.9 to 2.3 eV too high. Nine of the alloy channels weren't compared, SiGe among them. The channel's gap, which the barrier for electrons subtracts, is unchecked, as are the density, the permittivity and the bonds.", "properties": {}}, "caveats": ["By our own rule, a cell is partly crystallised if its cations' strongest Bragg peak is over half a perfect crystal's. Glassy ones have 0.15 to 0.4 of it, and some lie between.", "The hybrid's gaps of these glasses can miss those of real films by about 2 eV either way. Silica's is 9.9 eV against a measured 8.9 (Afanas'ev and Stesmans, 2000)."], "quench_ps": 13.8, "partly_crystallised": false, "density_g_cm3": 3.095, "optical_permittivity_zz": 4.441, "gap_ev": {"r2scan": 3.003, "hse06": 3.779, "dielectric_dependent_pbe0": 4.313, "dielectric_dependent_pbe0_with_vibrations": 4.282}, "cations": {"Al": {"anions_around": 4.068, "median_bond_angstrom": 1.901}, "Si": {"anions_around": 4.0, "median_bond_angstrom": 1.757}}, "largest_force_left_ev_angstrom": 0.023, "structure_from_learned_potential": {"lattice_angstrom": [[11.304, 0.0, 0.0], [0.0, 11.304, 0.0], [0.0, 0.0, 11.304]], "sites_fractional": [["Al", 0.2373, 0.3991, 0.0876], ["Al", 0.9805, 0.4282, 0.7938], ["N", 0.1753, 0.4004, 0.8156], ["N", 0.7623, 0.4671, 0.4472], ["N", 0.6575, 0.607, 0.7929], ["N", 0.6263, 0.2097, 0.4572], ["Al", 0.1109, 0.996, 0.8994], ["Al", 0.2368, 0.8855, 0.0644], ["Al", 0.0181, 0.1486, 0.3831], ["N", 0.6117, 0.9838, 0.9681], ["N", 0.9854, 0.7584, 0.834], ["Al", 0.0672, 0.3856, 0.5292], ["N", 0.7496, 0.9756, 0.435], ["Al", 0.2972, 0.5089, 0.8595], ["N", 0.5882, 0.7313, 0.4084], ["N", 0.2146, 0.1183, 0.8667], ["Al", 0.3321, 0.3935, 0.4413], ["Si", 0.2792, 0.3679, 0.7022], ["Al", 0.6953, 0.9819, 0.132], ["N", 0.0921, 0.9773, 0.0679], ["N", 0.9481, 0.8915, 0.6092], ["N", 0.9789, 0.2601, 0.8076], ["N", 0.4817, 0.4512, 0.402], ["Al", 0.4362, 0.475, 0.2423], ["N", 0.5948, 0.3564, 0.63], ["N", 0.145, 0.6431, 0.2703], ["N", 0.9617, 0.2235, 0.0639], ["Al", 0.5, 0.7714, 0.5698], ["Al", 0.5652, 0.7314, 0.2423], ["N", 0.7416, 0.7414, 0.9913], ["Si", 0.8206, 0.2638, 0.7779], ["Al", 0.7475, 0.4906, 0.8696], ["Al", 0.2298, 0.1799, 0.5599], ["N", 0.8154, 0.874, 0.2042], ["N", 0.4714, 0.9972, 0.4885], ["Al", 0.8733, 0.8877, 0.3568], ["Al", 0.6169, 0.3843, 0.4659], ["Al", 0.9411, 0.7332, 0.5627], ["Al", 0.6852, 0.4806, 0.1463], ["Al", 0.3213, 0.9436, 0.526], ["N", 0.4915, 0.2259, 0.9796], ["N", 0.2055, 0.0268, 0.6063], ["Al", 0.5499, 0.2155, 0.1564], ["Al", 0.0371, 0.6355, 0.3887], ["N", 0.9485, 0.7215, 0.0924], ["Al", 0.0912, 0.6448, 0.1177], ["Al", 0.7408, 0.8982, 0.9194], ["Al", 0.4742, 0.2752, 0.7158], ["N", 0.4277, 0.6436, 0.197], ["Al", 0.8962, 0.6748, 0.9408], ["N", 0.0641, 0.2164, 0.5381], ["Al", 0.7508, 0.6449, 0.4215], ["Si", 0.9343, 0.8846, 0.7649], ["N", 0.1503, 0.1329, 0.2757], ["Al", 0.833, 0.4975, 0.6063], ["N", 0.8018, 0.6575, 0.5936], ["N", 0.7065, 0.6372, 0.2167], ["N", 0.2822, 0.3964, 0.2633], ["N", 0.236, 0.6376, 0.7789], ["N", 0.4559, 0.7411, 0.9295], ["N", 0.3302, 0.2295, 0.4398], ["Al", 0.6977, 0.7299, 0.6934], ["N", 0.5207, 0.6204, 0.604], ["Al", 0.4196, 0.9755, 0.1918], ["Al", 0.8908, 0.1247, 0.9411], ["Al", 0.7423, 0.1309, 0.3652], ["Al", 0.3655, 0.6549, 0.0422], ["Al", 0.4708, 0.1457, 0.4136], ["N", 0.9803, 0.0282, 0.8038], ["N", 0.2287, 0.434, 0.5704], ["Al", 0.5483, 0.508, 0.7053], ["Al", 0.9807, 0.1521, 0.677], ["N", 0.8019, 0.4066, 0.7415], ["Si", 0.2439, 0.74, 0.5076], ["N", 0.1052, 0.6803, 0.5416], ["Si", 0.7981, 0.7336, 0.1411], ["N", 0.0076, 0.9818, 0.3796], ["Al", 0.293, 0.719, 0.2778], ["Al", 0.9452, 0.8994, 0.0936], ["N", 0.4341, 0.1367, 0.2462], ["N", 0.6207, 0.8652, 0.6184], ["N", 0.7826, 0.8744, 0.7643], ["Al", 0.7724, 0.941, 0.6022], ["Al", 0.6108, 0.1356, 0.8969], ["Al", 0.8709, 0.3941, 0.3416], ["Al", 0.2763, 0.0168, 0.7573], ["N", 0.3417, 0.8022, 0.611], ["N", 0.3651, 0.9898, 0.0349], ["N", 0.3311, 0.6565, 0.4229], ["Al", 0.1001, 0.1456, 0.1186], ["Al", 0.5273, 0.994, 0.6622], ["N", 0.2104, 0.8808, 0.8404], ["N", 0.8262, 0.401, 0.1777], ["Al", 0.9479, 0.4088, 0.064], ["N", 0.6965, 0.1391, 0.1956], ["Al", 0.604, 0.6579, 0.9362], ["N", 0.577, 0.1413, 0.7173], ["N", 0.6327, 0.497, 0.9887], ["Al", 0.161, 0.9593, 0.3032], ["Al", 0.1363, 0.2562, 0.8879], ["N", 0.4117, 0.4285, 0.7678], ["N", 0.2192, 0.2438, 0.0518], ["N", 0.0918, 0.4728, 0.1096], ["Al", 0.4782, 0.602, 0.4524], ["N", 0.8104, 0.1751, 0.6471], ["Al", 0.4693, 0.914, 0.9334], ["N", 0.902, 0.7265, 0.3974], ["Al", 0.1363, 0.4769, 0.2696], ["Al", 0.5992, 0.9051, 0.401], ["N", 0.2041, 0.8702, 0.4382], ["N", 0.3546, 0.4871, 0.0113], ["Al", 0.0822, 0.9418, 0.5255], ["Al", 0.1432, 0.738, 0.8712], ["Si", 0.6651, 0.2157, 0.6115], ["N", 0.7557, 0.2087, 0.8985], ["N", 0.908, 0.5064, 0.9294], ["N", 0.9993, 0.4841, 0.6421], ["N", 0.2077, 0.7189, 0.0286], ["N", 0.2837, 0.8783, 0.2236], ["N", 0.0219, 0.458, 0.3848], ["N", 0.5646, 0.9016, 0.2295], ["Al", 0.8346, 0.232, 0.1743], ["Al", 0.5021, 0.396, 0.0069], ["N", 0.5477, 0.3812, 0.1708], ["Al", 0.1454, 0.567, 0.6537], ["Al", 0.3416, 0.7875, 0.7773], ["N", 0.425, 0.9488, 0.7767], ["N", 0.8797, 0.2233, 0.3384], ["Al", 0.337, 0.1448, 0.9828], ["N", 0.8422, 0.9868, 0.0089], ["Al", 0.2897, 0.2192, 0.2784], ["N", 0.3245, 0.2286, 0.6827]]}, "structure_after_r2scan": {"lattice_angstrom": [[11.173, 0.042, -0.15], [0.042, 11.103, 0.121], [-0.15, 0.121, 11.676]], "sites_fractional": [["Al", 0.2344, 0.3999, 0.0885], ["Al", 0.9781, 0.432, 0.7942], ["N", 0.1792, 0.4008, 0.8089], ["N", 0.7649, 0.4696, 0.4522], ["N", 0.6516, 0.6108, 0.7926], ["N", 0.6274, 0.2088, 0.4599], ["Al", 0.1158, 0.9977, 0.896], ["Al", 0.2333, 0.8868, 0.0738], ["Al", 0.0167, 0.1502, 0.3847], ["N", 0.6093, 0.9826, 0.9672], ["N", 0.987, 0.7568, 0.8376], ["Al", 0.0677, 0.3869, 0.5307], ["N", 0.7488, 0.9712, 0.4337], ["Al", 0.303, 0.5063, 0.8572], ["N", 0.5918, 0.7288, 0.4037], ["N", 0.2214, 0.1209, 0.865], ["Al", 0.3321, 0.3993, 0.4439], ["Si", 0.2817, 0.3659, 0.7021], ["Al", 0.6957, 0.9842, 0.1283], ["N", 0.0917, 0.982, 0.0604], ["N", 0.9504, 0.8909, 0.6116], ["N", 0.9791, 0.2609, 0.8128], ["N", 0.4829, 0.4461, 0.3951], ["Al", 0.4353, 0.4713, 0.2416], ["N", 0.5952, 0.3532, 0.6276], ["N", 0.1376, 0.6465, 0.2691], ["N", 0.9531, 0.2274, 0.0706], ["Al", 0.508, 0.7582, 0.572], ["Al", 0.5651, 0.731, 0.2397], ["N", 0.7424, 0.7437, 0.9849], ["Si", 0.8194, 0.2668, 0.777], ["Al", 0.746, 0.4899, 0.8703], ["Al", 0.2305, 0.1796, 0.5596], ["N", 0.8176, 0.8753, 0.2003], ["N", 0.4735, 0.9941, 0.4886], ["Al", 0.8716, 0.8862, 0.3527], ["Al", 0.6179, 0.3867, 0.4708], ["Al", 0.9459, 0.7323, 0.5618], ["Al", 0.6824, 0.483, 0.1408], ["Al", 0.3258, 0.94, 0.5306], ["N", 0.49, 0.2242, 0.9863], ["N", 0.2097, 0.0233, 0.6066], ["Al", 0.5463, 0.2152, 0.1593], ["Al", 0.0369, 0.6343, 0.3893], ["N", 0.9465, 0.7238, 0.0898], ["Al", 0.0898, 0.6474, 0.1179], ["Al", 0.7421, 0.9026, 0.9163], ["Al", 0.4777, 0.2714, 0.7105], ["N", 0.4225, 0.6426, 0.1982], ["Al", 0.8972, 0.6761, 0.9422], ["N", 0.0626, 0.2155, 0.5406], ["Al", 0.7486, 0.6476, 0.4405], ["Si", 0.9381, 0.8855, 0.7646], ["N", 0.1458, 0.1356, 0.2746], ["Al", 0.8341, 0.4973, 0.6084], ["N", 0.8054, 0.6614, 0.6003], ["N", 0.6988, 0.6401, 0.1993], ["N", 0.2802, 0.3951, 0.2582], ["N", 0.2383, 0.6392, 0.78], ["N", 0.4537, 0.7387, 0.9333], ["N", 0.3273, 0.2315, 0.4417], ["Al", 0.7104, 0.7337, 0.7046], ["N", 0.5292, 0.6018, 0.5857], ["Al", 0.4169, 0.9767, 0.1942], ["Al", 0.8883, 0.1336, 0.9468], ["Al", 0.7396, 0.1307, 0.3657], ["Al", 0.3642, 0.6542, 0.0432], ["Al", 0.4702, 0.146, 0.4158], ["N", 0.984, 0.0286, 0.8016], ["N", 0.2316, 0.4348, 0.5727], ["Al", 0.5515, 0.5047, 0.7022], ["Al", 0.9811, 0.1528, 0.6812], ["N", 0.8014, 0.4141, 0.7432], ["Si", 0.2483, 0.7353, 0.505], ["N", 0.1082, 0.6786, 0.5401], ["Si", 0.7948, 0.7356, 0.1332], ["N", 0.0077, 0.9807, 0.3827], ["Al", 0.2899, 0.7163, 0.277], ["Al", 0.9457, 0.9023, 0.0903], ["N", 0.4308, 0.1384, 0.2514], ["N", 0.624, 0.8575, 0.6198], ["N", 0.7851, 0.879, 0.7653], ["Al", 0.7754, 0.9338, 0.5968], ["Al", 0.6082, 0.1371, 0.9007], ["Al", 0.8688, 0.3991, 0.343], ["Al", 0.2788, 0.0237, 0.755], ["N", 0.3494, 0.7908, 0.6088], ["N", 0.3642, 0.9858, 0.0388], ["N", 0.3274, 0.6491, 0.4187], ["Al", 0.097, 0.1482, 0.1179], ["Al", 0.5305, 0.9861, 0.6654], ["N", 0.21, 0.8823, 0.8321], ["N", 0.8266, 0.4067, 0.1812], ["Al", 0.9443, 0.4095, 0.0658], ["N", 0.6952, 0.1394, 0.1981], ["Al", 0.6026, 0.6584, 0.934], ["N", 0.5794, 0.1355, 0.715], ["N", 0.633, 0.4937, 0.9848], ["Al", 0.1613, 0.9609, 0.3107], ["Al", 0.1405, 0.2587, 0.885], ["N", 0.4168, 0.4248, 0.7672], ["N", 0.2119, 0.2456, 0.0447], ["N", 0.089, 0.4753, 0.1118], ["Al", 0.4807, 0.6004, 0.4403], ["N", 0.8127, 0.1823, 0.6497], ["Al", 0.4645, 0.9114, 0.9345], ["N", 0.8985, 0.7247, 0.403], ["Al", 0.1327, 0.4767, 0.2675], ["Al", 0.5955, 0.9038, 0.3965], ["N", 0.2083, 0.8712, 0.4413], ["N", 0.3512, 0.4863, 0.0085], ["Al", 0.0844, 0.9409, 0.5272], ["Al", 0.1473, 0.7389, 0.8733], ["Si", 0.6651, 0.2116, 0.611], ["N", 0.7513, 0.2151, 0.8931], ["N", 0.9075, 0.5057, 0.9294], ["N", 0.0008, 0.482, 0.6429], ["N", 0.2061, 0.7224, 0.0305], ["N", 0.2785, 0.8805, 0.2285], ["N", 0.0247, 0.4573, 0.3857], ["N", 0.5635, 0.9026, 0.2297], ["Al", 0.8322, 0.2356, 0.1809], ["Al", 0.5002, 0.3956, 0.0078], ["N", 0.5456, 0.3827, 0.167], ["Al", 0.1481, 0.5665, 0.6569], ["Al", 0.3383, 0.7891, 0.772], ["N", 0.426, 0.9438, 0.7759], ["N", 0.8758, 0.2259, 0.3408], ["Al", 0.3354, 0.1442, 0.9858], ["N", 0.8396, 0.992, 0.0079], ["Al", 0.2871, 0.2214, 0.2855], ["N", 0.3259, 0.224, 0.6812]]}, "run_times": ["r²SCAN and HSE06 on the channel's crystal in our DFT code (8 atoms): 322 s on 16 vCPUs (Intel Xeon).", "melt and quench of the insulator on the channel with PET-MAD, 10 runs (289 atoms): 1,170 to 1,772 s each on 16 vCPUs (AMD EPYC, Intel Xeon).", "r²SCAN relaxation of the stack in our DFT code, 10 runs (289 atoms): 226 to 484 s each on 16 vCPUs (Intel Xeon).", "melt, quench and vibrations of the glass with PET-MAD, on its energy's gradient, 6 runs (132 atoms): 6,051 to 6,151 s each on 4 vCPUs (AMD EPYC).", "r²SCAN relaxation of the glass in our DFT code, 6 runs (132 atoms): 72 to 266 s each on 16 vCPUs (AMD EPYC, Intel Xeon).", "levels of the glass in our DFT code, once with HSE06 and twice with dielectric-dependent PBE0, 6 runs (132 atoms): 98 to 280 s each on 16 vCPUs (AMD EPYC, Intel Xeon)."]}